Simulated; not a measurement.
{"formula": "Li3PaSn2S6", "space_group": "C2/m", "property": "effective masses", "method": {"name": "r²SCAN without spin–orbit coupling or phonons, as the bare bands' conductivity masses, averaged over each edge's carriers at 300 K", "program": "The DFT code and BoltzTraP2 26.3.1"}, "notes": ["A carrier's mass is the harmonic mean over directions.", "The distance to the next band is the least at one k-point, among the states within 0.1 eV of the edge.", "A density-of-states mass gives the effective density of states at 300 K, and can lie under the conductivity mass where a band isn't parabolic.", "Values are capped at 50 mₑ. A heavier mass is only rough, and the interpolation's noise can make it far too light.", "In reality an actinide's 5f bands are much changed by spin–orbit coupling and by correlation, which are left out, so the figures for any edge that is made of them are only a rough guide.", "Coordinates of k are in the reciprocal axes of the conventional cell.", "The remaining notes are on the crystal's structure and ground state.", "Few compounds of Pa have been made, so a missing competing phase is likelier than usual.", "With spin–orbit coupling a gap in r²SCAN is usually too narrow, so it needn't be nearer the real one than the gap without."], "caution": "Some of these results are doubtful; see the notes after them.", "structure": {"cell": {"a": 6.991, "b": 12.264, "c": 6.489, "beta": 110.48}, "sites": [["Li", "2a", 0, 0, 0], ["Li", "4g", 0, 0.3492, 0], ["Pa", "2d", 0, 0.5, 0.5], ["Sn", "4h", 0, 0.1693, 0.5], ["S", "4i", 0.2661, 0, 0.7445], ["S", "8j", 0.2355, 0.346, 0.753]], "relaxed_in": "r²SCAN", "starting_structure": "a calculated one from the Alexandria database"}, "values": {"electron_mass_mₑ": 33, "electron_masses_by_direction_mₑ": {"along b": 25, "at 11° from [10−1]": 26, "at 16° from [101]": "over 50"}, "electron_density_of_states_mass_mₑ": 13, "effective_density_of_conduction_states_at_300_K_per_cm3": 1.2e+21, "conduction_bottom_at": "zone-boundary point k = (0, 1, 0.5)", "distance_to_the_next_conduction_band_eV": 0.1, "hole_mass_mₑ": 0.54, "hole_masses_by_direction_mₑ": {"at 7° from a": 0.27, "along b": 0.69, "at 7° from the normal to the ab plane": 2.3}, "hole_density_of_states_mass_mₑ": 0.75, "effective_density_of_valence_states_at_300_K_per_cm3": 1.6e+19, "valence_top_at": "zone-boundary point k = (0, 1, 0)", "distance_to_the_next_valence_band_eV": 1.14}, "ground_state": {"method": "r²SCAN", "program": "dft", "energy_above_hull_meV_per_atom": 48, "magnetic_order": "none"}, "notes_on_the_results": {"notes": ["Electrons, whose edge lies at the zone-boundary point k = (0, 1, 0.5): 25.3 mₑ along b, 25.8 at 11° from [10−1] and 75 at 16° from [101], with a harmonic mean of 32.7. Their density-of-states mass, with all bands and valleys, is 13.5 mₑ. At the edge's own wavevector, the next band lies 0.17 eV higher. Among the states within 0.1 eV of the edge, that vertical distance falls to about 0.10 eV.", "The remaining notes are on the crystal's structure and ground state.", "At its size, the gap in r²SCAN is typically 20 to 40% too narrow, by our tests, and can be under half the real one."], "on_the_method": {"known_error": "We have no test on bands as narrow as its electrons', whose masses depend strongly on the functional, and whose real carriers often hop as small polarons."}}, "run_times": {"this_property": ["r²SCAN single point with band energies, 5 runs (12 atoms, 36 k-points): from 12 s (bands at 76 k-points) to 19 s (bands at 292 k-points) on 16 vCPUs (Intel Xeon), summing to 79 s.", "BoltzTraP2, band interpolation and Boltzmann transport (12 atoms, 6 bands, 591 irreducible k-points): 8 s on 4 vCPUs (Intel Xeon).", "Together these used 22 vCPU-minutes."]}}